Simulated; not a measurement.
{"formula": "CsNaB2Br8", "space_group": "P-3", "property": "spin–orbit splittings at the band edges", "method": {"name": "r²SCAN with spin–orbit coupling", "program": "dft", "known_error": "In our tests on 11 semiconductors with no atom heavier than tellurium, r²SCAN's split-off energies were typically 5% under the measured ones (in Carrier and Wei, arXiv:cond-mat/0403409), while its gaps are usually too narrow, and its spin splittings have had only one test against measurement (Sakano et al., arXiv:1205.3005)."}, "notes": ["The bands, and so the gap, were made self-consistent with spin–orbit coupling, with no atom moved.", "The crystal has an inversion, which with time reversal keeps every level twofold, so no band's spins are split.", "Coordinates of k are in the reciprocal axes of the conventional cell.", "The remaining notes are on the crystal's structure and ground state.", "The gap of a halide in r²SCAN+rVV10 is typically 25 to 35% too narrow, by our tests."], "structure": {"cell": {"a": 6.465, "c": 9.554}, "sites": [["Cs", "1a", 0, 0, 0], ["Na", "1b", 0, 0, 0.5], ["B", "2d", "1/3", "2/3", 0.2449], ["Br", "2d", "1/3", "2/3", 0.0338], ["Br", "6g", 0.0249, 0.3814, 0.3134]], "relaxed_in": "r²SCAN+rVV10", "starting_structure": "a calculated one from the Alexandria database"}, "values": {"r²SCAN_gap_without_the_coupling_eV": 5.21, "r²SCAN_gap_with_the_coupling_eV": 5.09, "valence_top_at": "Γ", "conduction_bottom_at": "near k = (0.62, −0.27, 0.38)", "valence_spin_splitting_meV": 0, "valence_spin_splitting_coefficient_α_eV_Å": 0, "conduction_spin_splitting_meV": 0, "conduction_spin_splitting_coefficient_α_eV_Å": 0}, "ground_state": {"method": "r²SCAN+rVV10", "program": "dft", "energy_above_hull_meV_per_atom": 5, "magnetic_order": "none"}, "notes_on_the_results": {"notes": ["Without the coupling, neither edge is a threefold level that lies clear of the other bands, so no split-off energy is given."]}, "run_times": {"this_property": ["r²SCAN single point, 2 runs (12 atoms): 12 s (24 k-points) and 13 s (150 k-points) on 4 vCPUs (Intel Xeon).", "r²SCAN single point with band energies, 3 runs (12 atoms, 24 k-points): from 11 s (bands at 18 k-points) to 25 s (bands at 30 k-points) on 4 vCPUs (Intel Xeon), summing to 52 s.", "r²SCAN+SOC single point with band energies (12 atoms, 24 k-points, with a search for the band edges over many further k-points): 7 s on 16 vCPUs (AMD EPYC).", "Together these used 7.0 vCPU-minutes."]}}